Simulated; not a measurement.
{"series": "Core levels after adsorption of the compounds MH3 on bare Cu(111)", "what_changes": "the central atom M", "about": "These values are gathered from the members' own records, and the series may have further members that aren't given here. A pair of members is compared in the methods that have both. The methods disagree on it if two put it in opposite orders, each by more than any stated margin, and it's otherwise too close to tell if one is within that margin. Signs are counted likewise. A percentage is null where the mean size is within the margin. Agreement between methods doesn't show that they're right.", "quantities": [{"quantity": "shift of the named atom's line from the free molecule's, in eV", "methods_and_checks": ["Plane-wave PAW DFT in VASP 6.6.1, as the difference of total energies with and without a core hole, corrected on a surface for the hole's periodic images. Each functional takes the same structure, which r²SCAN+rVV10 in our DFT code relaxed, mostly from a learned potential's proposal. Each element's binding energies are tied to one measured line, so the functionals' agreement on their size shows little, and it's their changes between members that test them. The runs have a frozen core, and on our test molecules r²SCAN's 2p shifts of Al, Si, P and S were on average 6 to 7% larger than all-electron PySCF's, by up to 0.6 eV, and some metals' were off by as large a share or more. A small shift whose initial- and final-state parts nearly cancel can be off by a larger one. A member with unlike atoms of an element gives the sort that its note names. Unless the quantity names an element, that atom can be of another element from one member to the next, as the one that binds comes first. Outside metals each face has its own zero, its vacuum level, so a change of binding energy between faces includes that of their potentials, and spectra wouldn't show it as it stands. Members can differ in their site and coverage, and their own records have the known errors."], "members": [{"member": "BH3", "note": "1s of B in BH3, bonded to 3 H, and to 3 Cu of the surface; counted from free BH3's B bonded to 3 H; its sort is unchecked against measurements", "r²SCAN": -5.21, "RPBE": -5.4, "PBEsol": -5.16}, {"member": "PH3", "note": "2p3/2 of P in PH3, bonded to 3 H, and to Cu of the surface; counted from free PH3's P bonded to 3 H; its sort is unchecked against measurements", "r²SCAN": -1.17, "RPBE": -1.45, "PBEsol": -1.21}, {"member": "AsH3", "note": "3d5/2 of As in AsH3, bonded to 3 H, and to Cu of the surface; counted from free AsH3's As bonded to 3 H; its sort is unchecked against measurements", "r²SCAN": -1.37, "RPBE": -1.63, "PBEsol": -1.4}], "agreement": {"margin": 0.1, "all methods": {"on_each_member's_sign": {"agree": 3, "disagree": 0}, "on_each_pair's_order": {"agree": 3, "disagree": 0}}, "RPBE against r²SCAN": {"on_each_member's_sign": {"agree": 3, "disagree": 0}, "on_each_pair's_order": {"agree": 3, "disagree": 0}, "mean_difference": -0.243, "mean_absolute_difference_as_percent_of_the_mean_size": 9.4, "mean_absolute_difference_in_changes_between_members_as_percent_of_their_mean_size": 2.2}, "PBEsol against r²SCAN": {"on_each_member's_sign": {"agree": 3, "disagree": 0}, "on_each_pair's_order": {"agree": 3, "disagree": 0}, "mean_difference": -0.00667, "mean_absolute_difference_as_percent_of_the_mean_size": 1.5, "mean_absolute_difference_in_changes_between_members_as_percent_of_their_mean_size": 2.2}}}, {"quantity": "shift from the substrate's own line, of a surface atom that the species has changed, in eV", "methods_and_checks": ["Plane-wave PAW DFT in VASP 6.6.1, as the difference of total energies with and without a core hole, corrected on a surface for the hole's periodic images. Each functional takes the same structure, which r²SCAN+rVV10 in our DFT code relaxed, mostly from a learned potential's proposal. Each element's binding energies are tied to one measured line, so the functionals' agreement on their size shows little, and it's their changes between members that test them. The runs have a frozen core, and on our test molecules r²SCAN's 2p shifts of Al, Si, P and S were on average 6 to 7% larger than all-electron PySCF's, by up to 0.6 eV, and some metals' were off by as large a share or more. A small shift whose initial- and final-state parts nearly cancel can be off by a larger one. A member with unlike atoms of an element gives the sort that its note names. Unless the quantity names an element, that atom can be of another element from one member to the next, as the one that binds comes first. Outside metals each face has its own zero, its vacuum level, so a change of binding energy between faces includes that of their potentials, and spectra wouldn't show it as it stands. Members can differ in their site and coverage, and their own records have the known errors."], "members": [{"member": "BH3", "note": "2p3/2 of surface Cu bonded to H and 9 Cu, and to B of the species; its sort is unchecked against measurements", "r²SCAN": 0.03, "RPBE": 0.04, "PBEsol": 0.04}, {"member": "PH3", "note": "2p3/2 of surface Cu bonded to 9 Cu, and to P of the species; its sort is unchecked against measurements", "r²SCAN": 0.37, "RPBE": 0.37, "PBEsol": 0.36}, {"member": "AsH3", "note": "2p3/2 of surface Cu bonded to 9 Cu, and to As of the species; its sort is unchecked against measurements", "r²SCAN": 0.18, "RPBE": 0.18, "PBEsol": 0.17}], "agreement": {"margin": 0.1, "all methods": {"on_each_member's_sign": {"agree": 2, "disagree": 0, "too_close_to_tell": 1}, "on_each_pair's_order": {"agree": 3, "disagree": 0}}, "RPBE against r²SCAN": {"on_each_member's_sign": {"agree": 2, "disagree": 0, "too_close_to_tell": 1}, "on_each_pair's_order": {"agree": 3, "disagree": 0}, "mean_difference": 0.00333, "mean_absolute_difference_as_percent_of_the_mean_size": 1.7, "mean_absolute_difference_in_changes_between_members_as_percent_of_their_mean_size": 2.9}, "PBEsol against r²SCAN": {"on_each_member's_sign": {"agree": 2, "disagree": 0, "too_close_to_tell": 1}, "on_each_pair's_order": {"agree": 3, "disagree": 0}, "mean_difference": -0.00333, "mean_absolute_difference_as_percent_of_the_mean_size": 5.2, "mean_absolute_difference_in_changes_between_members_as_percent_of_their_mean_size": 5.9}}}]}